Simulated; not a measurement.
{"formula": "Co7NiSi16", "space_group": "Fm-3m", "property": "a calculation that gave no result", "of": {"calculation": "a core-hole calculation", "settings": {"element": "Ni", "functional": "hse06"}}, "method": {"name": "a core-hole calculation in HSE06, for the crystal as relaxed in r²SCAN", "program": "dft"}, "structure": {"cell": {"a": 10.639}, "sites": [["Co", "4a", 0, 0, 0], ["Co", "24d", 0, 0.25, 0.25], ["Ni", "4b", 0.5, 0.5, 0.5], ["Si", "32f", 0.1248, 0.1248, 0.1248], ["Si", "32f", 0.3737, 0.3737, 0.3737]], "relaxed_in": "r²SCAN", "starting_structure": "an ordered model of a disordered alloy, made by putting other elements into a structure from the Materials Project or the Crystallography Open Database and relaxing it with the learned potential PET-OMat"}, "ground_state": {"method": "r²SCAN", "program": "dft", "energy_above_hull_meV_per_atom": 0, "magnetic_order": "none"}, "notes_on_the_results": {"notes": ["It was stopped before it finished."]}, "run_times": {"this_calculation": ["HSE06 single point (24 atoms, 108 k-points): 2.5 min on 16 vCPUs (AMD EPYC).", "HSE06 ΔSCF core-level binding energy from a ground state and a spin-polarised core-hole run, unfinished (96 atoms, 3×3×3 k-mesh): 6.0 h on 32 vCPUs (AMD EPYC).", "Together these used 193 vCPU-hours."]}}